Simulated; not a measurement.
{"formula": "CaMnTi(PO4)3", "space_group": "Cc", "property": "Bader charges", "method": {"name": "r²SCAN+U (U = 1.7 eV on Mn and 1.4 eV on Ti), with Bader's analysis of the density", "program": "our DFT code", "known_error": "In our tests on over 100 crystals, our DFT code's and VASP's mean charges of an element differed by 0.01 e in the median, and by about 0.3 e at most, in perchlorates, where our DFT code's match a calculation with all the electrons."}, "notes": ["Sites are numbered by element in the order of the structure's list, and are given only where an element's atoms differ by 0.05 e or more.", "A Bader charge is not an oxidation state: in a salt it's usually smaller, and in an alloy it also counts how the atoms share the space.", "Our own script averages the atoms' charges, and gives any maximum of the density on a bond between two like atoms of a non-metal or metalloid to those atoms.", "The remaining notes are on the crystal's structure and ground state.", "In our tests on oxides, the gap in r²SCAN with a U missed measured ones by 0.5 eV on average, and was about as often too wide as too narrow.", "r²SCAN+U can choose the wrong magnetic order, or give one to a crystal that really has none."], "structure": {"cell": {"a": 14.923, "b": 8.519, "c": 8.888, "beta": 125.41}, "sites": [["Ca", "4a", -0.002, 0.2456, 0.0003], ["Mn", "4a", 0.1442, 0.2452, 0.4345], ["Ti", "4a", 0.3532, 0.2516, 0.0531], ["P", "4a", 0.1022, 0.1023, 0.7462], ["P", "4a", 0.2464, 0.463, 0.2327], ["P", "4a", 0.3939, 0.1043, 0.745], ["O", "4a", 0.0101, 0.1835, 0.748], ["O", "4a", 0.0908, 0.1287, 0.5694], ["O", "4a", 0.0924, 0.0765, 0.2599], ["O", "4a", 0.1645, 0.3558, 0.2297], ["O", "4a", 0.1834, 0.4343, 0.5618], ["O", "4a", 0.2109, 0.1651, 0.9186], ["O", "4a", 0.2906, 0.1635, 0.5683], ["O", "4a", 0.3127, 0.4372, 0.9122], ["O", "4a", 0.3343, 0.3644, 0.2347], ["O", "4a", 0.3981, 0.1456, 0.9187], ["O", "4a", 0.4016, 0.0767, 0.2448], ["O", "4a", 0.4903, 0.1757, 0.7513]], "relaxed_in": "r²SCAN+U (U = 1.7 eV on Mn and 1.4 eV on Ti)", "starting_structure": "a calculated one from the Materials Project"}, "values": {"mean_charges_e": {"Ca": 1.69, "Mn": 2.0, "Ti": 2.5, "P": 3.9, "O": -1.49}, "charges_of_unlike_sites_e": {"O1": -1.51, "O2": -1.53, "O3": -1.48, "O4": -1.55, "O5": -1.47, "O6": -1.44, "O7": -1.49, "O8": -1.44, "O9": -1.51, "O10": -1.45, "O11": -1.51, "O12": -1.51}, "mean_basin_volumes_Å3": {"Ca": 13.2, "Mn": 7.6, "Ti": 6.9, "P": 2.8, "O": 15.9}}, "ground_state": {"method": "r²SCAN+U", "program": "our DFT code", "energy_above_hull_meV_per_atom": 15, "magnetic_order": "ferromagnetic"}, "notes_on_the_results": {"notes": ["The remaining notes are on the crystal's structure and ground state.", "The gap depends on the magnetic order: on the k-points of the final runs in r²SCAN+U, an order with opposed spins at +4.4 meV per Mn has a gap about 0.4 eV wider than the given order's."]}, "run_times": {"this_property": ["Our DFT code, r²SCAN+U single point with Bader charges (36 atoms, 120 k-points, spin-polarised): 2.8 min on 16 vCPUs (AMD EPYC)."]}}